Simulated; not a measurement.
{"formula": "C4H6AgN3O5", "space_group": "Pnma", "property": "band gap", "method": {"name": "HSE06, without phonons or spin–orbit coupling, but for the values that name the coupling", "program": "dft", "known_error": "In our tests on crystals other than halides to which it gave 4 to 6 eV, HSE06 missed 14 measured band gaps by 0.4 eV on average, nearly always too narrow, and 28 edges of absorption by as much, either way."}, "notes": ["Coordinates of k are in the reciprocal axes of the conventional cell."], "structure": {"cell": {"a": 9.543, "b": 14.534, "c": 5.227}, "sites": [["Ag", "4c", 0.0769, 0.25, 0.0021], ["C", "8d", 0.046, 0.051, 0.2802], ["C", "8d", 0.1171, 0.5369, 0.355], ["O", "4c", 0.121, 0.25, 0.5352], ["O", "4c", 0.3062, 0.25, 0.2933], ["O", "4c", 0.3279, 0.25, 0.7083], ["O", "8d", 0.0917, 0.0924, 0.0891], ["N", "4c", 0.2513, 0.25, 0.5141], ["N", "8d", 0.0629, 0.5801, 0.5842], ["H", "8d", 0.107, 0.641, 0.6378], ["H", "8d", 0.1059, 0.5841, 0.1932], ["H", "8d", 0.229, 0.5231, 0.3792]], "relaxed_in": "r²SCAN+rVV10", "starting_structure": "a measured one from the Crystallography Open Database"}, "values": {"band_gap_eV": 4.21, "gap_type": "indirect, but nearly direct", "valence_top_at": "zone-boundary point k = (0, 0, 0.5)", "conduction_bottom_at": "Γ", "least_direct_gap_eV": 4.22, "least_direct_gap_at": "Γ", "band_gap_with_spin_orbit_eV": 4.17}, "ground_state": {"method": "r²SCAN+rVV10", "program": "dft", "energy_above_hull_meV_per_atom": 371, "band_gap_eV": 2.71, "magnetic_order": "none"}, "notes_on_the_results": {"notes": ["The gap with spin–orbit coupling is HSE06's, less the 0.04 eV that the coupling takes from the gap in r²SCAN on this structure."]}, "run_times": {"this_property": ["HSE06 single point with band energies (76 atoms, 20 k-points, bands at 6 k-points): 48 s on 32 vCPUs (AMD EPYC).", "r²SCAN single point, 2 runs (76 atoms): 9 s (16 k-points) and 19 s (60 k-points) on 16 vCPUs (AMD EPYC).", "r²SCAN single point with band energies, 2 runs (76 atoms, 16 k-points): 11 s (bands at 8 k-points) and 27 s (bands at 37 k-points) on 16 vCPUs (AMD EPYC).", "r²SCAN+SOC single point with band energies (76 atoms, 16 k-points, with a search for the band edges over many further k-points): 36 s on 16 vCPUs (AMD EPYC).", "Together these used 53 vCPU-minutes.", "Of these, the runs added for a study of the band edges with spin–orbit coupling (methods run: r²SCAN, r²SCAN+SOC) used 27 vCPU-minutes.", "A calculation may also rest on runs that weren't added for it."]}}